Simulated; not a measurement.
{"material": "amorphous Si₅₂Ca₂₉P₁₁B₈ oxide", "nominal_atomic_percent": {"B": 2.94, "Ca": 10.64, "O": 63.3, "P": 4.04, "Si": 19.08}, "how_its_cells_were_made": "The learned potential PET-MAD-S 1.6 cooled 6 melts of about 100 atoms (starting temperature 3800 to 4400 K) at 100 to 120 K/ps, with its pressure corrected to DFT's, to 45% of their starting temperature, and then to 300 K in a few ps. VASP, in r²SCAN+rVV10 without spin, then relaxed each glass's atoms and volume at 0 K. Springs kept the hot anions from pairing. So fast a quench leaves more disorder than a real glass has, and the composition may really crystallise or unmix.", "cell": "Number 3 of 6. One cell's values scatter about the glass's.", "atoms_in_the_cell": {"B": 2, "Ca": 11, "O": 62, "P": 4, "Si": 19}, "structure": {"method": "A learned potential's quench, last relaxed in r²SCAN+rVV10 by our DFT code.", "cubic_cell_side_angstrom": 11.216, "positions_angstrom": {"B": [[8.21, 0.12, 3.29], [9.53, 6.15, 7.87]], "Ca": [[8.0, 0.01, 6.35], [5.26, 1.13, 4.01], [0.4, 7.76, 10.31], [2.56, 6.29, 1.06], [0.85, 2.19, 2.78], [7.65, 9.5, 9.34], [8.27, 3.31, 3.13], [3.6, 10.39, 10.02], [2.75, 2.64, 10.77], [4.08, 8.36, 3.33], [3.92, 7.77, 7.35]], "O": [[7.51, 1.13, 3.8], [1.12, 10.08, 10.0], [4.75, 3.2, 0.78], [3.27, 4.0, 2.83], [3.11, 1.48, 2.93], [3.49, 0.55, 6.4], [4.48, 9.97, 7.89], [9.93, 1.87, 2.08], [2.7, 6.43, 3.38], [5.75, 11.05, 5.89], [5.72, 9.25, 10.41], [11.17, 6.57, 3.89], [3.89, 9.37, 5.57], [9.74, 1.27, 6.65], [4.13, 7.94, 0.92], [10.45, 4.65, 2.15], [11.0, 2.82, 8.57], [1.49, 7.42, 5.95], [0.49, 5.82, 0.14], [3.29, 4.8, 5.4], [10.73, 9.73, 2.52], [5.83, 3.2, 3.24], [3.88, 5.36, 7.86], [9.64, 4.34, 4.55], [8.53, 1.13, 10.98], [9.79, 5.15, 8.72], [6.61, 6.98, 0.34], [6.01, 7.26, 6.8], [7.5, 0.36, 8.64], [1.08, 4.27, 4.0], [5.56, 4.52, 9.75], [1.34, 8.36, 1.05], [10.62, 8.78, 4.96], [6.16, 7.94, 3.53], [9.92, 9.4, 10.06], [1.78, 7.42, 8.52], [6.31, 2.11, 10.3], [10.05, 3.78, 10.89], [3.39, 0.58, 0.58], [8.42, 11.03, 1.95], [8.41, 2.89, 9.03], [2.92, 2.96, 7.21], [3.07, 4.91, 10.41], [1.62, 8.74, 3.66], [1.35, 5.13, 7.18], [4.3, 10.57, 2.63], [7.11, 4.33, 0.66], [3.05, 1.14, 9.05], [5.14, 5.46, 1.9], [10.53, 0.34, 9.0], [8.81, 8.09, 3.05], [7.93, 8.9, 7.03], [4.65, 7.0, 9.7], [1.11, 1.04, 7.18], [7.99, 7.02, 5.24], [8.22, 6.48, 7.63], [7.61, 5.88, 2.71], [10.74, 0.08, 0.29], [1.13, 3.32, 0.9], [8.79, 10.46, 4.23], [1.76, 10.84, 2.16], [10.57, 6.92, 7.42]], "P": [[3.22, 0.25, 2.05], [7.47, 7.49, 6.64], [4.44, 10.48, 6.44], [10.92, 10.56, 10.12]], "Si": [[7.55, 7.27, 3.65], [9.81, 3.65, 9.3], [5.98, 3.53, 10.95], [2.64, 1.4, 7.54], [0.67, 7.82, 4.61], [9.41, 0.77, 1.05], [2.83, 4.52, 6.92], [10.85, 1.4, 7.74], [4.78, 3.89, 2.29], [2.58, 4.96, 3.94], [9.72, 9.24, 3.69], [10.8, 4.99, 3.72], [7.71, 1.56, 9.66], [11.18, 4.42, 0.67], [4.23, 5.43, 9.48], [5.27, 7.85, 11.03], [0.98, 6.71, 7.35], [6.66, 5.76, 1.39], [1.05, 9.35, 2.23]]}}, "density": {"method": "The volume that VASP's r²SCAN+rVV10 gave after the learned potential's quench.", "known_error": "It was 4% from the measured density (root mean square) in 45 oxide glasses and dense films.", "g_per_cm3": 2.49}, "thermal_conductivity": {"method": "Calculated by the harmonic theory of Allen and Feldman, in r²SCAN+rVV10 without spin, by our plane-wave PAW DFT code. That relaxed the cell's atoms again at its volume, to 0.003 eV/Å, and found its force constants by perturbation theory, at 500 eV and Γ. They were interpolated to 4×4×4 wavevectors, with the long-ranged forces of the Born charges. A mode's diffusivity sums its couplings to the others by the heat flux, and we gave that sum's delta function a Gaussian's standard deviation of 1.4 meV, which is four spacings of the lower half of the modes. The modes have Bose–Einstein statistics, and the structure is frozen at every temperature. Anharmonicity, the long free paths of sound waves, any electrons' heat and a film's interfaces are left out.", "known_error": "It usually reads low, and it failed its check on films. For about 55 bulk oxide glasses at room temperature, it gave a median 0.8 of the measured value, and 0.65 to 1.1 for eight in ten. About a quarter of those were measured as diffusivities, which we multiplied by our own heat capacities. For 19 oxide and nitride films the median was 0.8 too, but that range was 0.5 to 1.6, and it predicted the changes between one laboratory's films no better than assuming none. In–Zn and In–Ga–Zn oxides read 0.45 to 0.75, and no oxide of Hf or Zr could be checked. Other temperatures are nearly unchecked, and the cold values can be much lower still, as Si₃N₄'s was at 100 K.", "at_300_k_w_per_m_k": 0.715, "along_x_y_and_z_at_300_k_w_per_m_k": [0.664, 0.767, 0.713], "by_temperature_w_per_m_k": {"100 K": 0.41, "150 K": 0.536, "200 K": 0.617, "250 K": 0.673, "300 K": 0.715, "400 K": 0.773, "500 K": 0.811, "600 K": 0.836}}, "dielectric_response": {"method": "Perturbation theory in r²SCAN+rVV10 by our DFT code, on a shifted 2×2×2 mesh, with the ions' part from the harmonic modes at Γ. One soft mode can dominate that part in a cell.", "known_error": "These weren't themselves checked against measurements. In 356 oxide cells both constants were a median 2% above those of a method in VASP, whose static constant erred by about 25% against measured oxides. That one was 1.6 to 1.8 times too high for five of nine films with much La or Zr, and only 0.4 to 0.6 of the four highest measured constants, those of Nb₂O₅, SrTa₂O₆, LaLuO₃ and a bismuth borate.", "electronic_dielectric_constant": 2.39, "static_dielectric_constant": 5.86, "mean_born_charges_e": {"B": 2.24, "Ca": 2.35, "O": -1.67, "P": 3.38, "Si": 3.13}}, "run_times": ["r²SCAN+rVV10 relaxation, perturbation theory with a field and Allen–Feldman sums in our DFT code (98 atoms): 441 s on 16 vCPUs (AMD EPYC)."]}